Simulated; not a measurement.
{"formula": "Ta3WSeS7", "space_group": "R3m", "property": "electric field gradients and quadrupole couplings", "method": {"name": "r²SCAN+rVV10", "program": "dft", "known_error": "In our tests on 74 crystals, none a known magnet or with a U, 83 quadrupole couplings lay typically 10% from the measured ones, but small ones can be far off, and in four salts with nearly degenerate d orbitals Fe's Mössbauer splittings were mostly 1.6 to 3 times too large."}, "notes": ["The gradients are for atoms at rest. Vzz is the tensor's principal value of largest size. A coupling is the size of eQVzz/h, for the isotope's tabulated quadrupole moment Q (Stone, IAEA, INDC(NDS)-0833, 2021). A site's number counts its element's sites in the structure's order.", "Spin–orbit coupling is left out, which can move the gradients at and beside Ta and W. In our tests it moved some heavy elements' by next to nothing, and Bi's in Bi₂Se₃ by over half.", "We haven't compared a gradient at W with measurement, so the known error doesn't cover it.", "The gradients are those of the magnetic state, whose order, uneven filling of the orbitals or slight distortion can give a site a gradient or an asymmetry that the structure's symmetry forbids. Where it makes a site's atoms differ, the largest is given. An NQR line leaves out the hyperfine field of that order, which would split it."], "caution": "The crystal's structure or ground state is in some doubt; see the notes after the results.", "values": {"sites": {"Ta1": {"Vzz_1e21_V_per_m2": -16.3, "asymmetry": 0.0, "isotope": "181Ta", "quadrupole_coupling_size_MHz": 1251, "highest_NQR_line_MHz": 268}, "Ta2": {"Vzz_1e21_V_per_m2": -16.4, "asymmetry": 0.0, "isotope": "181Ta", "quadrupole_coupling_size_MHz": 1261, "highest_NQR_line_MHz": 270}, "Ta3": {"Vzz_1e21_V_per_m2": -15.6, "asymmetry": 0.0, "isotope": "181Ta", "quadrupole_coupling_size_MHz": 1195, "highest_NQR_line_MHz": 256}, "W": {"Vzz_1e21_V_per_m2": -17.7, "asymmetry": 0.0}, "Se": {"Vzz_1e21_V_per_m2": -10.0, "asymmetry": 0.0}, "S1": {"Vzz_1e21_V_per_m2": -3.11, "asymmetry": 0.0, "Vzz_axis": "along c", "isotope": "33S", "quadrupole_coupling_size_MHz": 5.22, "highest_NQR_line_MHz": 2.61}, "S2": {"Vzz_1e21_V_per_m2": -3.3, "asymmetry": 0.0, "Vzz_axis": "along c", "isotope": "33S", "quadrupole_coupling_size_MHz": 5.54, "highest_NQR_line_MHz": 2.77}, "S3": {"Vzz_1e21_V_per_m2": -4.89, "asymmetry": 0.0, "Vzz_axis": "along c", "isotope": "33S", "quadrupole_coupling_size_MHz": 8.21, "highest_NQR_line_MHz": 4.11}, "S4": {"Vzz_1e21_V_per_m2": -3.17, "asymmetry": 0.0, "Vzz_axis": "along c", "isotope": "33S", "quadrupole_coupling_size_MHz": 5.32, "highest_NQR_line_MHz": 2.66}, "S5": {"Vzz_1e21_V_per_m2": -3.15, "asymmetry": 0.0, "Vzz_axis": "along c", "isotope": "33S", "quadrupole_coupling_size_MHz": 5.28, "highest_NQR_line_MHz": 2.64}, "S6": {"Vzz_1e21_V_per_m2": -3.18, "asymmetry": 0.0, "Vzz_axis": "along c", "isotope": "33S", "quadrupole_coupling_size_MHz": 5.34, "highest_NQR_line_MHz": 2.67}, "S7": {"Vzz_1e21_V_per_m2": -3.26, "asymmetry": 0.0, "Vzz_axis": "along c", "isotope": "33S", "quadrupole_coupling_size_MHz": 5.46, "highest_NQR_line_MHz": 2.73}}}, "structure": {"cell": {"a": 3.305, "c": 74.24}, "sites": [["Ta", "3a", 0, 0, 0], ["Ta", "3a", 0, 0, 0.2503], ["Ta", "3a", 0, 0, 0.5007], ["W", "3a", 0, 0, 0.7483], ["Se", "3a", 0, 0, 0.4376], ["S", "3a", 0, 0, 0.1463], ["S", "3a", 0, 0, 0.1884], ["S", "3a", 0, 0, 0.3948], ["S", "3a", 0, 0, 0.6456], ["S", "3a", 0, 0, 0.6877], ["S", "3a", 0, 0, 0.8959], ["S", "3a", 0, 0, 0.938]], "relaxed_in": "r²SCAN+rVV10", "starting_structure": "a calculated one, made by putting other elements into a structure from the Materials Project or the Crystallography Open Database and relaxing it with the learned potential PET-OMat"}, "ground_state": {"method": "r²SCAN+rVV10", "program": "dft", "energy_above_hull_meV_per_atom": 13, "magnetic_order": "ferromagnetic", "kind_of_order_is_decided_in_this_method": false}, "notes_on_the_results": {"notes": ["At Ta1, Ta2, Ta3, W and Se, a coarser mesh of k-points may change the gradient by up to a quarter, or by 0.04 × 10²¹ V/m² where it is small.", "The remaining notes are on the crystal's structure and ground state.", "The crystal's relaxation moved far from the starting structure.", "The magnetic order is undecided, since the lowest states are too close to rank with confidence. DFT often gives a metal weak moments that the real one lacks, so this one's may not be real."]}, "run_times": {"this_property": ["r²SCAN+rVV10 single point with electric field gradients, 2 runs (12 atoms, spin-polarised): 78 s (484 k-points) and 2.7 min (800 k-points) on 16 vCPUs (AMD EPYC).", "r²SCAN+rVV10 single point (12 atoms, 512 k-points, spin-polarised): 6.5 min on 16 vCPUs (AMD EPYC).", "Together these used 2.8 vCPU-hours."]}}